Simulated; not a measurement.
{"series": "CH2CCHCH* + O* → CHCHCCH* + OH*, on the clean faces of conductors", "what_changes": "the face", "about": "These values are gathered from the members' own records, and the series may have further members that aren't given here. A pair of members is compared in the methods that have both. The methods disagree on it if two put it in opposite orders, each by more than any stated margin, and it's otherwise too close to tell if one is within that margin. Signs are counted likewise. A percentage is null where the mean size is within the margin. Agreement between methods doesn't show that they're right.", "quantities": [{"quantity": "the reaction's energy, in eV", "methods_and_checks": ["Plane-wave PAW DFT. rev-vdW-DF2 made the structures and vibrations, from starts that learned potentials proposed, and r²SCAN+rVV10, optB88-vdW and RPBE are single points on those structures. optB88-vdW is close kin to rev-vdW-DF2, so their agreement shows little, and RPBE has no dispersion, so it binds large fragments too weakly. A star marks what is adsorbed. Each fragment is alone in its cell on a clean face, where a film that grows is crowded and rough. Energies are electronic, with no zero-point energy unless they say so. Against 9 binding energies of H, O and small molecules on Ru, Rh and Ir, derived from measurements, the mean absolute error was 0.33 eV (29% of the mean size) in rev-vdW-DF2, 0.49 (43%) in r²SCAN+rVV10, 0.33 (29%) in optB88-vdW and 0.29 (25%) in RPBE. In rev-vdW-DF2, all of them were too strong. RPBE's error is mostly that of NH₃ and two alkanes, which it binds too weakly or not at all. In rev-vdW-DF2, 7 differences between them of over 0.2 eV (0.61 on average) were 25% off, and 100% had the right sign. So rev-vdW-DF2 missed our pass mark (0.2 eV and 25%, with differences under 50% off and 85% right in sign). Trends between faces are barely tested. No measured case had a halogen, a precursor or a large ligand, or was on Mo or a compound."], "members": [{"member": "Rh(111)", "rev-vdW-DF2": 0.23, "r²SCAN+rVV10": 0.2, "optB88-vdW": 0.27, "RPBE": 0.3}, {"member": "Ru(10-15)", "rev-vdW-DF2": 0.11, "r²SCAN+rVV10": 0.08, "optB88-vdW": 0.18, "RPBE": 0.14}], "agreement": {"margin": 0.05, "all methods but RPBE": {"on_each_member's_sign": {"agree": 2, "disagree": 0}, "on_each_pair's_order": {"agree": 1, "disagree": 0}}, "all methods": {"on_each_member's_sign": {"agree": 2, "disagree": 0}, "on_each_pair's_order": {"agree": 1, "disagree": 0}}, "r²SCAN+rVV10 against rev-vdW-DF2": {"on_each_member's_sign": {"agree": 2, "disagree": 0}, "on_each_pair's_order": {"agree": 1, "disagree": 0}, "mean_difference": -0.03, "mean_absolute_difference_as_percent_of_the_mean_size": 17.6, "mean_absolute_difference_in_changes_between_members_as_percent_of_their_mean_size": 0.0}, "optB88-vdW against rev-vdW-DF2": {"on_each_member's_sign": {"agree": 2, "disagree": 0}, "on_each_pair's_order": {"agree": 1, "disagree": 0}, "mean_difference": 0.055, "mean_absolute_difference_as_percent_of_the_mean_size": 32.4, "mean_absolute_difference_in_changes_between_members_as_percent_of_their_mean_size": 25.0}, "RPBE against rev-vdW-DF2": {"on_each_member's_sign": {"agree": 2, "disagree": 0}, "on_each_pair's_order": {"agree": 1, "disagree": 0}, "mean_difference": 0.05, "mean_absolute_difference_as_percent_of_the_mean_size": 29.4, "mean_absolute_difference_in_changes_between_members_as_percent_of_their_mean_size": 33.3}}}, {"quantity": "the barrier, as the rise from the reactants to the highest of them, the top and the products, in eV", "methods_and_checks": ["Plane-wave PAW DFT. rev-vdW-DF2 made the structures and vibrations, from starts that learned potentials proposed, and r²SCAN+rVV10, optB88-vdW and RPBE are single points on those structures. optB88-vdW is close kin to rev-vdW-DF2, so their agreement shows little, and RPBE has no dispersion, so it binds large fragments too weakly. A star marks what is adsorbed. Each fragment is alone in its cell on a clean face, where a film that grows is crowded and rough. Energies are electronic, with no zero-point energy unless they say so. Against 15 barriers of small molecules on Ru, Rh, Ir and NiAl, derived from measurements (three are those of functionals that match molecular beams, one of them RPBE), the mean absolute error was 0.41 eV (46% of the mean size) in rev-vdW-DF2, 0.50 (55%) in r²SCAN+rVV10, 0.35 (39%) in optB88-vdW and 0.16 (18%) in RPBE. On average rev-vdW-DF2 put the 7 from the gas 0.56 eV (77%) too low, the 5 splittings on the surface 0.29 eV (31%) too low and the 3 recombinations 0.28 eV (22%) too high. In rev-vdW-DF2, 29 differences between them of over 0.2 eV (0.87 on average) were 58% off, and 86% had the right sign. So rev-vdW-DF2 missed our pass mark (0.2 eV and 25%, with differences under 50% off and 85% right in sign). RPBE met it. Trends between faces are barely tested. No measured case had a halogen, a precursor or a large ligand, or was on Mo or a silicide."], "members": [{"member": "Rh(111)", "rev-vdW-DF2": 1.44, "r²SCAN+rVV10": 1.53, "optB88-vdW": 1.52, "RPBE": 1.52}, {"member": "Ru(10-15)", "rev-vdW-DF2": 1.34, "r²SCAN+rVV10": 1.46, "optB88-vdW": 1.39, "RPBE": 1.34}], "agreement": {"margin": 0.05, "all methods but RPBE": {"on_each_member's_sign": {"agree": 2, "disagree": 0}, "on_each_pair's_order": {"agree": 1, "disagree": 0}}, "all methods": {"on_each_member's_sign": {"agree": 2, "disagree": 0}, "on_each_pair's_order": {"agree": 1, "disagree": 0}}, "r²SCAN+rVV10 against rev-vdW-DF2": {"on_each_member's_sign": {"agree": 2, "disagree": 0}, "on_each_pair's_order": {"agree": 1, "disagree": 0}, "mean_difference": 0.105, "mean_absolute_difference_as_percent_of_the_mean_size": 7.6, "mean_absolute_difference_in_changes_between_members_as_percent_of_their_mean_size": 30.0}, "optB88-vdW against rev-vdW-DF2": {"on_each_member's_sign": {"agree": 2, "disagree": 0}, "on_each_pair's_order": {"agree": 1, "disagree": 0}, "mean_difference": 0.065, "mean_absolute_difference_as_percent_of_the_mean_size": 4.7, "mean_absolute_difference_in_changes_between_members_as_percent_of_their_mean_size": 30.0}, "RPBE against rev-vdW-DF2": {"on_each_member's_sign": {"agree": 2, "disagree": 0}, "on_each_pair's_order": {"agree": 1, "disagree": 0}, "mean_difference": 0.04, "mean_absolute_difference_as_percent_of_the_mean_size": 2.9, "mean_absolute_difference_in_changes_between_members_as_percent_of_their_mean_size": 80.0}}}]}